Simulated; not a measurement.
{"formula": "La4Co3Al16", "space_group": "P4/mmm", "property": "orbital make-up of the electronic states", "method": {"name": "r²SCAN, with Löwdin's projections of the states", "program": "our DFT code", "known_error": "In our tests on 61 crystals, our DFT code and VASP agreed within 0.05 eV on a centre and 1 point on a share nine times in ten, but another choice of orbitals often changes a share by 10 to 60% of itself, and typically moves a centre by 0.1 eV, or by 0.3 for an early metal's d and 0.7 for a metal's p."}, "notes": ["Our DFT code projects the states on free atoms' orbitals, made orthogonal by Löwdin's method, and our own script averages over energy, so counts and shares are approximate.", "A shell's centre is the mean energy of the middle 80% of its filled states, over all its element's atoms, and its marks are the means around their 10% and 90% points. Its count includes its share of the bonds, so a formally empty shell has one too.", "Energies are from the Fermi level, and states are counted down to −12 eV, or −17 for La 5d and Al 3p. A shell may have gaps between its marks, so its centre is a mean and needn't be a level. Weight in a distant band can pull a mark far out, and the centre too.", "Densities of states are of both spins, and are converged to about 5%, except beside narrow peaks and in dips. Those at the Fermi level are averaged over about 0.1 eV, so beside a steep edge they take in its tail.", "The rest of the states lies in shells that aren't named, such as most elements' outer s, or in no orbital, as between the atoms. Most metals' empty p shells aren't projected on, so their neighbours' counts and shares take in part of that weight.", "The d shell of La is wide enough to take in part of the neighbours' states, so its weight in the filled states and at the Fermi level can be too high.", "The f shell of La is empty in the free atom, so its count is mixed in from other states, and its weight in the filled states and at the Fermi level depends much on the projection.", "The remaining notes are on the crystal's structure and ground state.", "r²SCAN puts the magnetic metals Cr, Fe and Co too low in energy beside many of their compounds, so one that has been made can seem unstable, most of all where that element is among its competing phases."], "values": {"filled_shells": {"La 5d": {"electrons_per_atom": 2.8, "centre_eV": -2.39, "lower_mark_eV": -5.5, "upper_mark_eV": -0.6}, "La 4f": {"electrons_per_atom": 0.2, "centre_eV": -1.45, "lower_mark_eV": -3.9, "upper_mark_eV": -0.3}, "Co 3d": {"electrons_per_atom": 8.0, "centre_eV": -1.61, "lower_mark_eV": -2.8, "upper_mark_eV": -0.7}, "Al 3p": {"electrons_per_atom": 2.0, "centre_eV": -2.96, "lower_mark_eV": -8.3, "upper_mark_eV": -0.7}}, "states_at_the_fermi_level_per_eV_per_atom": 0.22, "mean_states_per_eV_per_atom_in_ranges_from_the_fermi_level": {"−1.5 to 0 eV": 0.71, "−0.3 to 0 eV": 0.29, "0 to 0.3 eV": 0.22, "0 to 1.5 eV": 0.38}, "shares_at_the_fermi_level_percent": {"Al 3p": 44, "Co 3d": 22, "La 5d": 20, "La 4f": 4, "the rest": 9}, "states_at_the_fermi_level_per_eV_per_atom_of_its_element": {"La 5d": 0.26, "La 4f": 0.054, "Co 3d": 0.37, "Al 3p": 0.14}}, "structure": {"cell": {"a": 6.158, "c": 11.478}, "sites": [["La", "4i", 0, 0.5, 0.1952], ["Co", "1a", 0, 0, 0], ["Co", "2e", 0, 0.5, 0.5], ["Al", "2g", 0, 0, 0.2162], ["Al", "2h", 0.5, 0.5, 0.1904], ["Al", "4j", 0.2763, 0.2763, 0], ["Al", "8r", 0.2484, 0.2484, 0.3889]], "relaxed_in": "r²SCAN", "starting_structure": "a guess, made by putting other elements into a known structure and scaling its cell"}, "ground_state": {"method": "r²SCAN", "program": "our DFT code", "energy_above_hull_meV_per_atom": 98, "magnetic_order": "none"}, "notes_on_the_results": {"notes": ["Within 1.5 eV of the Fermi level the density of states, per eV and atom and averaged over about 0.1 eV, is highest (1.11) at −1.30 eV. It stays above half of that from −2.53 to −0.48 eV, which reaches beyond those 1.5 eV. Within 1.5 eV of the Fermi level it is lowest (0.21) at +0.10 eV."]}, "run_times": {"this_property": ["Our DFT code, r²SCAN single point with density of states (23 atoms, 108 k-points, 726-point k-mesh for the density of states): 35 s on 16 vCPUs (AMD EPYC)."]}}